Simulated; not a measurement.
{"formula": "Sr2ZnAl3", "space_group": "Pmm2", "property": "electric field gradients and quadrupole couplings", "method": {"name": "r²SCAN", "program": "dft", "known_error": "In our tests on 74 crystals, 83 quadrupole couplings of various elements lay typically 10% from the measured ones, and within 25% four times in five, though small ones can be far off."}, "notes": ["The gradients are for atoms at rest. Vzz is the tensor's principal value of largest size. A coupling is the size of eQVzz/h, for the isotope's tabulated quadrupole moment Q (Stone, IAEA, INDC(NDS)-0833, 2021). A site's number counts its element's sites in the structure's order."], "caution": "Some of these results are doubtful; see the notes after them.", "structure": {"cell": {"a": 4.266, "b": 4.618, "c": 8.023}, "sites": [["Sr", "1a", 0, 0, 0], ["Sr", "1b", 0, 0.5, 0.4915], ["Zn", "1c", 0.5, 0, 0.3275], ["Al", "1c", 0.5, 0, 0.6577], ["Al", "1d", 0.5, 0.5, 0.1661], ["Al", "1d", 0.5, 0.5, 0.8296]], "relaxed_in": "r²SCAN", "starting_structure": "a calculated one from the Alexandria database"}, "values": {"sites": {"Sr1": {"Vzz_1e21_V_per_m2": -0.97, "asymmetry": 0.39, "isotope": "87Sr", "quadrupole_coupling_size_MHz": 7.15, "highest_NQR_line_MHz": 1.18}, "Sr2": {"Vzz_1e21_V_per_m2": -0.94, "asymmetry": 0.37, "isotope": "87Sr", "quadrupole_coupling_size_MHz": 6.94, "highest_NQR_line_MHz": 1.14}, "Zn": {"Vzz_1e21_V_per_m2": 9.94, "asymmetry": 0.03, "isotope": "67Zn", "quadrupole_coupling_size_MHz": 29.3, "highest_NQR_line_MHz": 8.79}, "Al1": {"Vzz_1e21_V_per_m2": 3.16, "asymmetry": 0.1, "Vzz_axis": "along a", "isotope": "27Al", "quadrupole_coupling_size_MHz": 11.2, "highest_NQR_line_MHz": 3.35}, "Al2": {"Vzz_1e21_V_per_m2": 3.15, "asymmetry": 0.13, "Vzz_axis": "along a", "isotope": "27Al", "quadrupole_coupling_size_MHz": 11.2, "highest_NQR_line_MHz": 3.34}, "Al3": {"Vzz_1e21_V_per_m2": 3.19, "asymmetry": 0.06, "Vzz_axis": "along a", "isotope": "27Al", "quadrupole_coupling_size_MHz": 11.3, "highest_NQR_line_MHz": 3.39}}}, "ground_state": {"method": "r²SCAN", "program": "dft", "energy_above_hull_meV_per_atom": 54, "magnetic_order": "none"}, "notes_on_the_results": {"notes": ["By Löwdin's projections, Al1's p orbital along the axis of Vzz holds 0.73 electrons, and the two across it 0.86 each on average; Al2's p orbital along the axis of Vzz holds 0.75 electrons, and the two across it 0.93 each on average; Al3's p orbital along the axis of Vzz holds 0.69 electrons, and the two across it 0.78 each on average. These counts move charge from anions to cations, so they compare only between sites with like neighbours, and to about 0.03 electron. In our tests an imbalance of under 0.2 electron followed the gradient poorly.", "At Sr1, Sr2 and Zn, a coarser mesh of k-points may change the gradient by up to a quarter, or by 0.04 × 10²¹ V/m² where it is small.", "The remaining notes are on the crystal's structure and ground state.", "Another structure of this formula, one from Alexandria in space group Cm, lies 40 meV per atom below the crystal."]}, "run_times": {"this_property": ["r²SCAN single point with electric field gradients (6 atoms, 2,340 k-points): 39 s on 16 vCPUs (Intel Xeon).", "r²SCAN single point with electric field gradients (6 atoms, 1,188 k-points): 47 s on 4 vCPUs (Intel Xeon).", "r²SCAN single point (6 atoms, 540 k-points): 30 s on 4 vCPUs (Intel Xeon).", "Together these used 16 vCPU-minutes."]}}